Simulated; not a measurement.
{"formula": "MgCd2Se2S", "space_group": "Cmc2_1", "property": "electronic permittivity and Born charges", "method": {"name": "HSE06 perturbation theory, with the ions held, on the structure from r²SCAN+rVV10", "program": "dft", "known_error": "In our tests of HSE06 on 19 crystals without moments, the electronic permittivity was typically 2% from the measured one, and at worst 35% too low."}, "notes": ["Those differ slightly, which adds to the error of any difference between the runs, and can by itself fail a check.", "The indices and the reflectance, at normal incidence, hold well below the gap and above the vibrations, and the polarisability is by Clausius and Mossotti's relation. A single permittivity is a mean over directions, and the single index and the reflectance follow from the mean electronic permittivity. The principal indices are listed lowest first, and the birefringence is their spread.", "Tensors have x along a and y in the plane of a and b, and a Born tensor is that of the atom at its site's listed position, with a row for each direction of the field.", "The structure's stability wasn't tested in HSE06.", "The remaining notes are on the crystal's structure and ground state.", "The gap in r²SCAN+rVV10 is typically 20 to 30% too narrow, by our tests."], "caution": "Some of these results are doubtful; see the notes after them.", "values": {"electronic_permittivity": 5.07, "refractive_index": 2.25, "principal_refractive_indices": [2.245, 2.245, 2.263], "birefringence": 0.018, "reflectance_below_the_gap": 0.148, "electronic_polarisability_Å3_per_formula_unit": 21.7, "electronic_permittivity_tensor": [[5.04, 0, 0], [0, 5.04, 0], [0, 0, 5.12]], "born_charges_e": [{"site": "Mg", "mean": 1.95, "tensor": [[1.98, 0, 0], [0, 1.95, 0.1], [0, -0.17, 1.92]]}, {"site": "Cd", "mean": 2.15, "tensor": [[2.11, 0.13, 0.08], [-0.16, 2.11, 0.04], [-0.14, -0.08, 2.24]]}, {"site": "Se", "mean": -2.02, "tensor": [[-1.95, -0.04, 0.01], [0.09, -1.99, 0.01], [-0.01, -0.02, -2.11]]}, {"site": "S", "mean": -2.21, "tensor": [[-2.28, 0, 0], [0, -2.18, -0.04], [0, -0.03, -2.18]]}]}, "structure": {"cell": {"a": 12.679, "b": 7.286, "c": 6.844}, "sites": [["Mg", "4a", 0, 0.153, 0], ["Cd", "8b", 0.1608, 0.3266, 0.4818], ["Se", "8b", 0.1607, 0.327, 0.869], ["S", "4a", 0, 0.1538, 0.3571]], "relaxed_in": "r²SCAN+rVV10", "starting_structure": "a calculated one from the Alexandria database"}, "ground_state": {"method": "r²SCAN+rVV10", "program": "dft", "energy_above_hull_meV_per_atom": 42, "magnetic_order": "none"}, "notes_on_the_results": {"notes": ["The field's k-mesh was a little too coarse. So HSE06's response is corrected by two thirds of the change that r²SCAN shows from that mesh to a converged one, since HSE06's electronic permittivity changed by about that share in our tests. Uncorrected, the mean electronic permittivity is 4.96."]}, "run_times": {"this_property": ["HSE06 single point (12 atoms, 16 k-points): 27 s on 16 vCPUs (AMD EPYC).", "HSE06 DFPT permittivity and Born charges with their ground state (12 atoms, 16 k-points): 15 min on 16 vCPUs (AMD EPYC).", "r²SCAN DFPT permittivity and Born charges with their ground state (12 atoms, 16 k-points): 3.9 min on 4 vCPUs (AMD EPYC).", "r²SCAN DFPT permittivity and Born charges with their ground state (12 atoms, 60 k-points, 5×5×5 k-mesh for the density and further k-points of its own for the field's response): 70 s on 16 vCPUs (AMD EPYC).", "Together these used 4.7 vCPU-hours."]}}